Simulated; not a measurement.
{"formula": "Ba4TiP4", "space_group": "P4_2/nmc", "property": "band gap under pressure", "method": {"name": "r²SCAN+rVV10, from cells of slightly less and more volume with the shape and atoms relaxed, at 0 K", "program": "dft", "known_error": "In our tests of r²SCAN on nine mostly stiff crystals without moments, the gap's dE/d ln V was on average 1.0 eV from the measured one and its dE/dP 7 meV per GPa, though a soft crystal's error per GPa can be many times that."}, "caution": "The crystal's structure or ground state is in some doubt; see the notes after the results.", "structure": {"origin_choice": 2, "cell": {"a": 9.15, "c": 6.826}, "sites": [["Ba", "8g", 0.25, 0.0245, 0.5806], ["Ti", "2a", 0.75, 0.25, 0.75], ["P", "8g", 0.25, 0.5318, 0.0547]], "relaxed_in": "r²SCAN+rVV10", "starting_structure": "a calculated one from the Alexandria database"}, "values": {"gap_slope_with_pressure_meV_per_GPa": -26.2, "gap_slope_with_log_volume_eV": 1.16, "least_direct_gap_slope_with_log_volume_eV": 1.17, "hydrostatic_bulk_modulus_GPa": 44.3}, "ground_state": {"method": "r²SCAN+rVV10", "program": "dft", "energy_above_hull_meV_per_atom": 25, "band_gap_eV": 0.93, "magnetic_order": "none"}, "notes_on_the_results": {"notes": ["With 2% less and more volume (steps of 0.02 in ln V), and the shape and atoms relaxed, the pressure changes by +0.92 and −0.85 GPa, which is a bulk modulus of 44.3 GPa. Each 1% of volume changes a by 0.32% and c by 0.36%.", "The r²SCAN+rVV10 gap changes by −24 meV when squeezed and by +22 meV when stretched, so dE/d ln V is 1.16 eV and dE/dP is −26.2 meV per GPa.", "The least direct gap changes by −24 meV when squeezed and by +22 meV when stretched, so its dE/d ln V is 1.17 eV and its dE/dP is −26.3 meV per GPa.", "The remaining notes are on the crystal's structure and ground state.", "The crystal lies 25 meV per atom above another structure of this formula, a measured one (COD 1536172) in space group P-43n.", "At its size, the gap in r²SCAN+rVV10 is typically 20 to 40% too narrow, by our tests, and can be under half the real one."]}, "run_times": {"this_property": ["r²SCAN+rVV10 relaxation in a fixed cell, 5 runs (18 atoms, 72 k-points): from 11 s to 35 s (both of those: 3 steps) on 16 vCPUs, summing to 97 s.", "r²SCAN+rVV10 single point with band energies, 3 runs (18 atoms): from 9 s (54 k-points, bands at 32 k-points) to 19 s (16 k-points, bands at 33 k-points) on 16 vCPUs, summing to 47 s.", "Together these used 38 vCPU-minutes."]}}